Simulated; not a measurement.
{"material": "Si₀.₈₄₃₇₅Ge₀.₁₅₆₂₅/Si₀.₅Ge₀.₅ on Si₀.₅Ge₀.₅(110)", "family": "junctions of silicon, germanium and tin", "design": {"substrate": "Si0.5Ge0.5", "face": "110", "first": "Si0.84375Ge0.15625", "second": "Si0.5Ge0.5"}, "junction": "Si₀.₈₄₃₇₅Ge₀.₁₅₆₂₅/Si₀.₅Ge₀.₅ on Si₀.₅Ge₀.₅(110)", "substrate": "Si0.5Ge0.5", "face": "110", "method": "VASP. Each layer is strained to the substrate's lattice and relaxed in r²SCAN+rVV10. Its band edges are HSE06's, plus the shift that spin–orbit coupling gives the valence edge in r²SCAN. A superlattice of the two, relaxed in r²SCAN, lines them up. An alloy's conduction edge is the centre of its lowest unfolded valley. Its valence edge comes from the centre of its cell's three top levels, split again by the standard three-band formula, with its parents' calculated splitting under this strain and the cell's own strength of spin–orbit coupling.", "check_against_measurements": {"summary": "Against 19 measured junctions on (001), the barrier for holes missed by 0.10 eV on average, which passed narrowly. Most were measured by only one laboratory each, 17 have pure silicon as one side, and only three differ in tin, by up to 10%. The four barriers for electrons all join silicon to alloys with at most 35% germanium, so those in germanium-rich or tin alloys are unchecked, as are junctions of germanium with its tin alloys, the (110) face and the gaps.", "properties": {"barrier for holes": {"bar": "met", "least_change_taken_as_resolved": "0.2 eV"}, "barrier for electrons": {"bar": "missed, with only four measured junctions against the six needed, though those were 0.05 eV off on average", "least_change_taken_as_resolved": "0.2 eV"}}}, "limits": "The atoms are at rest and the interfaces abrupt. Each layer is taken as coherent and uniform, whether or not it could be grown so. This method's gaps are mostly too small, by up to about 0.3 eV in cubic III–V compounds, 0.5 in cubic II–VI ones and 0.9 in ZnO, so it can close a narrow gap that is really open. Against the centre of the top levels in cells of 256 atoms, in r²SCAN without spin–orbit coupling, an alloy's valence edge was mostly within 0.04 eV, but up to 0.12 too low in alloys of very unlike anions, whose highest, partly localised level lay up to 0.18 above it. The small cell also mixes the valleys, so the conduction edge can lie 0.3 eV above the cell's lowest level, and is then uncertain by about 0.1.", "definition": "A barrier is the step in energy that a carrier meets in passing from the first layer into the second, as the mean of the superlattice's two interfaces. For electrons it is the second layer's conduction edge less the first's, and for holes the first layer's valence edge less the second's.", "barriers_eV": {"HSE06": {"electrons": 0.214, "holes": -0.157}, "HSE06 with spin–orbit coupling": {"electrons": 0.214, "holes": -0.207}}, "alignment_as_calculated": "of type II, with electrons in the first layer and holes in the second, whose edges lie 0.78 eV apart", "first_layer": {"material": "Si0.84375Ge0.15625", "cell": "one special quasirandom structure of 32 atoms", "unstrained_a_by_Vegards_law_A": 5.466, "mean_strain_in_plane_percent": 1.37, "strain_along_growth_axis_percent": -0.7, "mean_tensile_stress_in_plane_GPa": 3.1, "mean_bond_lengths_A": {"Ge–Ge": 2.459, "Si–Ge": 2.406, "Si–Si": 2.373}, "band_gap_eV": {"HSE06": 0.993, "HSE06 with spin–orbit coupling": 0.984}, "HSE06_valleys_above_conduction_edge_eV": {"Δ": [0.0, 0.0, 0.06], "X": [0.11, 0.09, 0.07], "L": [0.67, 0.68, 0.9, 0.91], "Γ": [1.96]}, "splitting_of_top_two_valence_bands_from_its_parents_under_this_strain_eV": 0.15, "small_cells_own_highest_level_above_the_valence_edge_eV": 0.01, "structure_before_relaxing": {"cell_A": [[7.836, 0.0, 0.0], [0.0, 11.082, 0.0], [0.0, 0.0, 7.667]], "symbols": ["Si", "Si", "Si", "Si", "Ge", "Si", "Si", "Si", "Si", "Si", "Si", "Si", "Si", "Si", "Si", "Si", "Si", "Si", "Si", "Ge", "Si", "Ge", "Si", "Si", "Si", "Si", "Si", "Ge", "Si", "Si", "Si", "Ge"], "positions_A": [[0.0, 0.0, 0.958], [0.0, 1.385, 2.875], [1.959, 2.77, 2.875], [1.959, 4.156, 0.958], [0.0, 0.0, 4.792], [0.0, 1.385, 6.709], [1.959, 2.77, 6.709], [1.959, 4.156, 4.792], [0.0, 5.541, 0.958], [0.0, 6.926, 2.875], [1.959, 8.312, 2.875], [1.959, 9.697, 0.958], [0.0, 5.541, 4.792], [0.0, 6.926, 6.709], [1.959, 8.312, 6.709], [1.959, 9.697, 4.792], [3.918, 0.0, 0.958], [3.918, 1.385, 2.875], [5.877, 2.77, 2.875], [5.877, 4.156, 0.958], [3.918, 0.0, 4.792], [3.918, 1.385, 6.709], [5.877, 2.77, 6.709], [5.877, 4.156, 4.792], [3.918, 5.541, 0.958], [3.918, 6.926, 2.875], [5.877, 8.312, 2.875], [5.877, 9.697, 0.958], [3.918, 5.541, 4.792], [3.918, 6.926, 6.709], [5.877, 8.312, 6.709], [5.877, 9.697, 4.792]]}, "structure_after_relaxing": {"cell_A": [[7.836, 0.0, 0.0], [0.0, 11.082, 0.0], [0.0, 0.0, 7.676]], "symbols": ["Si", "Si", "Si", "Si", "Ge", "Si", "Si", "Si", "Si", "Si", "Si", "Si", "Si", "Si", "Si", "Si", "Si", "Si", "Si", "Ge", "Si", "Ge", "Si", "Si", "Si", "Si", "Si", "Ge", "Si", "Si", "Si", "Ge"], "positions_A": [[0.026, 0.016, 0.96], [0.01, 1.417, 2.858], [1.961, 2.779, 2.875], [1.959, 4.174, 0.963], [0.029, 0.008, 4.797], [0.011, 1.419, 6.737], [1.938, 2.801, 6.72], [1.955, 4.168, 4.794], [0.028, 5.555, 0.963], [0.011, 6.928, 2.882], [1.96, 8.301, 2.878], [1.956, 9.701, 0.963], [0.004, 5.533, 4.793], [0.011, 6.928, 6.712], [1.963, 8.307, 6.716], [1.98, 9.679, 4.793], [3.894, -0.007, 0.983], [3.906, 1.394, 2.881], [5.874, 2.747, 2.899], [5.877, 4.174, 0.964], [3.889, -0.014, 4.773], [3.907, 1.397, 6.713], [5.898, 2.769, 6.697], [5.881, 4.164, 4.794], [3.89, 5.549, 0.959], [3.908, 6.922, 2.878], [5.877, 8.255, 2.874], [5.881, 9.7, 0.963], [3.914, 5.528, 4.797], [3.908, 6.922, 6.717], [5.874, 8.26, 6.721], [5.854, 9.676, 4.794]]}}, "second_layer": {"material": "Si0.5Ge0.5", "cell": "one special quasirandom structure of 32 atoms", "unstrained_a_by_Vegards_law_A": 5.541, "mean_strain_in_plane_percent": 0.0, "strain_along_growth_axis_percent": -0.19, "mean_tensile_stress_in_plane_GPa": 0.3, "mean_bond_lengths_A": {"Ge–Ge": 2.439, "Si–Ge": 2.397, "Si–Si": 2.359}, "band_gap_eV": {"HSE06": 1.05, "HSE06 with spin–orbit coupling": 0.991}, "HSE06_valleys_above_conduction_edge_eV": {"Δ": [0.02, 0.02, 0.0], "X": [0.17, 0.17, 0.13], "L": [0.42, 0.42, 0.44, 0.44], "Γ": [1.46]}, "splitting_of_top_two_valence_bands_from_its_parents_under_this_strain_eV": 0.0, "small_cells_own_highest_level_above_the_valence_edge_eV": 0.014, "structure_before_relaxing": {"cell_A": [[7.836, 0.0, 0.0], [0.0, 11.082, 0.0], [0.0, 0.0, 7.836]], "symbols": ["Ge", "Si", "Ge", "Ge", "Ge", "Si", "Si", "Si", "Ge", "Ge", "Si", "Ge", "Ge", "Ge", "Ge", "Si", "Si", "Si", "Si", "Ge", "Si", "Si", "Ge", "Si", "Si", "Ge", "Ge", "Ge", "Si", "Ge", "Si", "Si"], "positions_A": [[0.0, 0.0, 0.98], [0.0, 1.385, 2.939], [1.959, 2.77, 2.939], [1.959, 4.156, 0.98], [0.0, 0.0, 4.898], [0.0, 1.385, 6.857], [1.959, 2.77, 6.857], [1.959, 4.156, 4.898], [0.0, 5.541, 0.98], [0.0, 6.926, 2.939], [1.959, 8.312, 2.939], [1.959, 9.697, 0.98], [0.0, 5.541, 4.898], [0.0, 6.926, 6.857], [1.959, 8.312, 6.857], [1.959, 9.697, 4.898], [3.918, 0.0, 0.98], [3.918, 1.385, 2.939], [5.877, 2.77, 2.939], [5.877, 4.156, 0.98], [3.918, 0.0, 4.898], [3.918, 1.385, 6.857], [5.877, 2.77, 6.857], [5.877, 4.156, 4.898], [3.918, 5.541, 0.98], [3.918, 6.926, 2.939], [5.877, 8.312, 2.939], [5.877, 9.697, 0.98], [3.918, 5.541, 4.898], [3.918, 6.926, 6.857], [5.877, 8.312, 6.857], [5.877, 9.697, 4.898]]}, "structure_after_relaxing": {"cell_A": [[7.836, 0.0, 0.0], [0.0, 11.082, 0.0], [0.0, 0.0, 7.821]], "symbols": ["Ge", "Si", "Ge", "Ge", "Ge", "Si", "Si", "Si", "Ge", "Ge", "Si", "Ge", "Ge", "Ge", "Ge", "Si", "Si", "Si", "Si", "Ge", "Si", "Si", "Ge", "Si", "Si", "Ge", "Ge", "Ge", "Si", "Ge", "Si", "Si"], "positions_A": [[0.0, 0.056, 0.978], [-0.028, 1.412, 2.95], [1.974, 2.743, 2.963], [1.99, 4.135, 0.947], [-0.0, -0.003, 4.888], [0.028, 1.412, 6.826], [1.974, 2.744, 6.813], [1.989, 4.134, 4.916], [-0.0, 5.544, 0.978], [0.031, 6.956, 2.951], [1.977, 8.337, 2.963], [1.99, 9.72, 1.009], [0.0, 5.485, 4.888], [-0.031, 6.956, 6.825], [1.976, 8.337, 6.814], [1.989, 9.718, 4.86], [3.918, 0.052, 0.978], [3.946, 1.359, 2.947], [5.862, 2.744, 2.964], [5.846, 4.135, 1.008], [3.918, -0.002, 4.888], [3.89, 1.359, 6.829], [5.862, 2.743, 6.813], [5.847, 4.134, 4.86], [3.918, 5.541, 0.978], [3.887, 6.897, 2.948], [5.86, 8.337, 2.963], [5.846, 9.72, 0.946], [3.918, 5.487, 4.888], [3.949, 6.897, 6.828], [5.859, 8.337, 6.813], [5.847, 9.718, 4.916]]}}, "superlattice_before_relaxing": {"cell_A": [[7.836, 0.0, 0.0], [0.0, 11.082, 0.0], [0.0, 0.0, 30.993]], "symbols": ["Si", "Si", "Si", "Si", "Ge", "Si", "Si", "Si", "Si", "Si", "Si", "Si", "Si", "Si", "Si", "Si", "Si", "Si", "Si", "Ge", "Si", "Ge", "Si", "Si", "Si", "Si", "Si", "Ge", "Si", "Si", "Si", "Ge", "Si", "Si", "Si", "Si", "Ge", "Si", "Si", "Si", "Si", "Si", "Si", "Si", "Si", "Si", "Si", "Si", "Si", "Si", "Si", "Ge", "Si", "Ge", "Si", "Si", "Si", "Si", "Si", "Ge", "Si", "Si", "Si", "Ge", "Ge", "Si", "Ge", "Ge", "Ge", "Si", "Si", "Si", "Ge", "Ge", "Si", "Ge", "Ge", "Ge", "Ge", "Si", "Si", "Si", "Si", "Ge", "Si", "Si", "Ge", "Si", "Si", "Ge", "Ge", "Ge", "Si", "Ge", "Si", "Si", "Ge", "Si", "Ge", "Ge", "Ge", "Si", "Si", "Si", "Ge", "Ge", "Si", "Ge", "Ge", "Ge", "Ge", "Si", "Si", "Si", "Si", "Ge", "Si", "Si", "Ge", "Si", "Si", "Ge", "Ge", "Ge", "Si", "Ge", "Si", "Si"], "positions_A": [[0.026, 0.016, 0.96], [0.01, 1.417, 2.858], [1.961, 2.779, 2.875], [1.959, 4.174, 0.963], [0.029, 0.008, 4.797], [0.011, 1.419, 6.737], [1.938, 2.801, 6.72], [1.955, 4.168, 4.794], [0.028, 5.555, 0.963], [0.011, 6.928, 2.882], [1.96, 8.301, 2.878], [1.956, 9.701, 0.963], [0.004, 5.533, 4.793], [0.011, 6.928, 6.712], [1.963, 8.307, 6.716], [1.98, 9.679, 4.793], [3.894, 11.075, 0.983], [3.906, 1.394, 2.881], [5.874, 2.747, 2.899], [5.877, 4.174, 0.964], [3.889, 11.068, 4.773], [3.907, 1.397, 6.713], [5.898, 2.769, 6.697], [5.881, 4.164, 4.794], [3.89, 5.549, 0.959], [3.908, 6.922, 2.878], [5.877, 8.255, 2.874], [5.881, 9.7, 0.963], [3.914, 5.528, 4.797], [3.908, 6.922, 6.717], [5.874, 8.26, 6.721], [5.854, 9.676, 4.794], [0.026, 0.016, 8.636], [0.01, 1.417, 10.534], [1.961, 2.779, 10.551], [1.959, 4.174, 8.639], [0.029, 0.008, 12.473], [0.011, 1.419, 14.413], [1.938, 2.801, 14.395], [1.955, 4.168, 12.469], [0.028, 5.555, 8.639], [0.011, 6.928, 10.558], [1.96, 8.301, 10.554], [1.956, 9.701, 8.639], [0.004, 5.533, 12.469], [0.011, 6.928, 14.388], [1.963, 8.307, 14.392], [1.98, 9.679, 12.469], [3.894, 11.075, 8.659], [3.906, 1.394, 10.557], [5.874, 2.747, 10.574], [5.877, 4.174, 8.639], [3.889, 11.068, 12.449], [3.907, 1.397, 14.389], [5.898, 2.769, 14.372], [5.881, 4.164, 12.469], [3.89, 5.549, 8.635], [3.908, 6.922, 10.554], [5.877, 8.255, 10.549], [5.881, 9.7, 8.639], [3.914, 5.528, 12.473], [3.908, 6.922, 14.392], [5.874, 8.26, 14.397], [5.854, 9.676, 12.469], [0.0, 0.056, 16.329], [7.808, 1.412, 18.301], [1.974, 2.743, 18.314], [1.99, 4.135, 16.298], [0.0, 11.079, 20.24], [0.028, 1.412, 22.178], [1.974, 2.744, 22.164], [1.989, 4.134, 20.267], [7.836, 5.544, 16.329], [0.031, 6.956, 18.303], [1.977, 8.337, 18.315], [1.99, 9.72, 16.36], [0.0, 5.485, 20.24], [7.805, 6.956, 22.177], [1.976, 8.337, 22.165], [1.989, 9.718, 20.212], [3.918, 0.052, 16.329], [3.946, 1.359, 18.299], [5.862, 2.744, 18.315], [5.846, 4.135, 16.36], [3.918, 11.08, 20.24], [3.89, 1.359, 22.18], [5.862, 2.743, 22.165], [5.847, 4.134, 20.212], [3.918, 5.541, 16.329], [3.887, 6.897, 18.3], [5.86, 8.337, 18.314], [5.846, 9.72, 16.298], [3.918, 5.487, 20.24], [3.949, 6.897, 22.179], [5.859, 8.337, 22.164], [5.847, 9.718, 20.268], [0.0, 0.056, 24.15], [7.808, 1.412, 26.122], [1.974, 2.743, 26.135], [1.99, 4.135, 24.119], [0.0, 11.079, 28.06], [0.028, 1.412, 29.999], [1.974, 2.744, 29.985], [1.989, 4.134, 28.088], [7.836, 5.544, 24.15], [0.031, 6.956, 26.123], [1.977, 8.337, 26.136], [1.99, 9.72, 24.181], [0.0, 5.485, 28.06], [7.805, 6.956, 29.997], [1.976, 8.337, 29.986], [1.989, 9.718, 28.032], [3.918, 0.052, 24.15], [3.946, 1.359, 26.12], [5.862, 2.744, 26.136], [5.846, 4.135, 24.181], [3.918, 11.08, 28.06], [3.89, 1.359, 30.001], [5.862, 2.743, 29.986], [5.847, 4.134, 28.033], [3.918, 5.541, 24.15], [3.887, 6.897, 26.121], [5.86, 8.337, 26.135], [5.846, 9.72, 24.119], [3.918, 5.487, 28.06], [3.949, 6.897, 30.0], [5.859, 8.337, 29.985], [5.847, 9.718, 28.088]]}, "superlattice_after_relaxing": {"cell_A": [[7.836, 0.0, 0.0], [0.0, 11.082, 0.0], [0.0, 0.0, 30.993]], "symbols": ["Si", "Si", "Si", "Si", "Ge", "Si", "Si", "Si", "Si", "Si", "Si", "Si", "Si", "Si", "Si", "Si", "Si", "Si", "Si", "Ge", "Si", "Ge", "Si", "Si", "Si", "Si", "Si", "Ge", "Si", "Si", "Si", "Ge", "Si", "Si", "Si", "Si", "Ge", "Si", "Si", "Si", "Si", "Si", "Si", "Si", "Si", "Si", "Si", "Si", "Si", "Si", "Si", "Ge", "Si", "Ge", "Si", "Si", "Si", "Si", "Si", "Ge", "Si", "Si", "Si", "Ge", "Ge", "Si", "Ge", "Ge", "Ge", "Si", "Si", "Si", "Ge", "Ge", "Si", "Ge", "Ge", "Ge", "Ge", "Si", "Si", "Si", "Si", "Ge", "Si", "Si", "Ge", "Si", "Si", "Ge", "Ge", "Ge", "Si", "Ge", "Si", "Si", "Ge", "Si", "Ge", "Ge", "Ge", "Si", "Si", "Si", "Ge", "Ge", "Si", "Ge", "Ge", "Ge", "Ge", "Si", "Si", "Si", "Si", "Ge", "Si", "Si", "Ge", "Si", "Si", "Ge", "Ge", "Ge", "Si", "Ge", "Si", "Si"], "positions_A": [[0.027, 0.022, 0.958], [0.01, 1.423, 2.855], [1.961, 2.783, 2.874], [1.963, 4.157, 0.951], [0.031, 0.006, 4.789], [0.01, 1.421, 6.728], [1.937, 2.804, 6.708], [1.954, 4.176, 4.788], [0.027, 5.532, 0.99], [0.012, 6.928, 2.884], [1.961, 8.302, 2.877], [1.962, 9.731, 0.988], [0.003, 5.541, 4.796], [0.01, 6.933, 6.711], [1.964, 8.308, 6.715], [1.981, 9.677, 4.792], [3.892, 11.104, 0.956], [3.907, 1.405, 2.871], [5.874, 2.747, 2.912], [5.873, 4.169, 0.986], [3.888, 11.068, 4.758], [3.907, 1.4, 6.701], [5.898, 2.772, 6.694], [5.882, 4.172, 4.797], [3.891, 5.532, 0.98], [3.907, 6.923, 2.878], [5.876, 8.255, 2.851], [5.875, 9.719, 0.946], [3.915, 5.533, 4.798], [3.908, 6.925, 6.716], [5.873, 8.263, 6.713], [5.854, 9.674, 4.778], [0.026, 0.019, 8.628], [0.012, 1.418, 10.527], [1.96, 2.784, 10.539], [1.958, 4.177, 8.627], [0.029, 0.007, 12.467], [0.004, 1.444, 14.383], [1.944, 2.785, 14.354], [1.957, 4.176, 12.452], [0.028, 5.557, 8.63], [0.011, 6.931, 10.543], [1.959, 8.305, 10.546], [1.957, 9.705, 8.634], [0.002, 5.537, 12.449], [0.002, 6.95, 14.346], [1.972, 8.287, 14.369], [1.984, 9.679, 12.464], [3.893, 11.08, 8.652], [3.905, 1.399, 10.553], [5.875, 2.748, 10.572], [5.877, 4.175, 8.638], [3.89, 11.069, 12.445], [3.913, 1.397, 14.385], [5.891, 2.781, 14.364], [5.879, 4.172, 12.461], [3.89, 5.55, 8.631], [3.908, 6.926, 10.546], [5.878, 8.256, 10.541], [5.88, 9.704, 8.631], [3.917, 5.529, 12.459], [3.917, 6.913, 14.381], [5.866, 8.267, 14.391], [5.851, 9.68, 12.461], [-0.0, 0.048, 16.332], [7.808, 1.406, 18.303], [1.974, 2.739, 18.315], [1.985, 4.153, 16.312], [-0.0, 11.081, 20.247], [0.029, 1.41, 22.187], [1.974, 2.741, 22.174], [1.99, 4.124, 20.272], [7.838, 5.569, 16.301], [0.029, 6.956, 18.299], [1.976, 8.337, 18.314], [1.985, 9.689, 16.333], [0.0, 5.477, 20.235], [7.805, 6.951, 22.178], [1.976, 8.335, 22.166], [1.99, 9.72, 20.212], [3.919, 0.022, 16.356], [3.947, 1.35, 18.308], [5.862, 2.744, 18.301], [5.851, 4.14, 16.338], [3.918, 11.083, 20.254], [3.889, 1.358, 22.192], [5.862, 2.74, 22.167], [5.846, 4.124, 20.208], [3.916, 5.556, 16.308], [3.888, 6.895, 18.298], [5.861, 8.336, 18.337], [5.852, 9.699, 16.315], [3.918, 5.48, 20.238], [3.949, 6.893, 22.18], [5.859, 8.335, 22.173], [5.846, 9.721, 20.283], [-0.0, 0.054, 24.159], [7.807, 1.412, 26.13], [1.974, 2.739, 26.149], [1.99, 4.132, 24.131], [0.001, 11.082, 28.067], [0.036, 1.386, 30.029], [1.967, 2.76, 30.028], [1.987, 4.125, 28.107], [7.836, 5.543, 24.159], [0.031, 6.953, 26.139], [1.978, 8.334, 26.144], [1.99, 9.717, 24.187], [0.002, 5.481, 28.082], [7.814, 6.934, 30.042], [1.967, 8.357, 30.009], [1.987, 9.718, 28.039], [3.918, 0.049, 24.157], [3.947, 1.356, 26.124], [5.861, 2.743, 26.139], [5.846, 4.133, 24.183], [3.916, 11.082, 28.066], [3.882, 1.361, 30.006], [5.87, 2.73, 29.996], [5.849, 4.125, 28.043], [3.918, 5.538, 24.154], [3.888, 6.891, 26.129], [5.859, 8.336, 26.144], [5.846, 9.717, 24.127], [3.916, 5.484, 28.075], [3.939, 6.906, 30.011], [5.869, 8.329, 29.99], [5.849, 9.716, 28.097]]}, "run_times": ["r²SCAN+rVV10 relaxation of a strained layer in VASP, 2 runs (32 atoms): 837 to 1,026 s each on 16 vCPUs (AMD EPYC).", "r²SCAN and HSE06 levels of a strained layer in VASP, 2 runs (32 atoms): 528 to 1,594 s each on 16 vCPUs (Intel Xeon).", "r²SCAN levels of a strained layer, without and with spin–orbit coupling, in VASP, 2 runs (32 atoms): 358 to 522 s each on 16 vCPUs (AMD EPYC, Intel Xeon).", "r²SCAN relaxation of the superlattice in VASP (128 atoms): 5,662 s on 60 vCPUs (AMD EPYC)."]}